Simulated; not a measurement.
{"formula": "VF3", "space_group": "P2_1/c", "property": "refractive index and optical absorption", "method": {"name": "r²SCAN+U by independent particles, moved to HSE06's gap, without excitons, local fields, phonons or spin–orbit coupling", "program": "dft", "known_error": "We have no test on magnets, and in our tests on 54 other crystals with direct gaps over 1.2 eV, it missed the refractive index measured below the gap by 3% on average."}, "notes": ["The onsets share the error of HSE06's gap. In our tests on 44 magnetic insulators of 3d metals, HSE06 missed the measured gap, mostly an edge of absorption, by 0.7 eV on average, and was usually too wide.", "Coordinates of k are in the reciprocal axes of the conventional cell.", "The remaining notes are on the crystal's structure and ground state.", "In our tests on five chlorides and bromides, the gap in r²SCAN with a U was up to 1.5 eV too narrow. We have tested no fluoride, whose gap may be several eV too narrow.", "r²SCAN+U can choose the wrong magnetic order, or give one to a crystal that really has none.", "With a U, an order of the d orbitals can distort a crystal far more than it really does."], "caution": "Some of these results are doubtful; see the notes after them.", "structure": {"cell": {"a": 4.732, "b": 4.729, "c": 10.009, "beta": 117.32}, "sites": [["V", "4e", 0.1754, 0.0019, 0.1707], ["F", "4e", 0.1, 0.2075, 0.3195], ["F", "4e", 0.1935, 0.6809, 0.5056], ["F", "4e", 0.446, 0.1976, 0.6744]], "relaxed_in": "r²SCAN+U (U = 1 eV on V)", "starting_structure": "a calculated one from the Materials Project"}, "values": {"refractive_index_at_long_wavelengths": 1.61, "electronic_permittivity": 2.58, "refractive_index_at_589_nm": 1.64, "refractive_index_at_589_nm_by_polarisation": {"at 49° from a": 1.6, "along b": 1.65, "at 22° from c": 1.67}, "birefringence_at_long_wavelengths": 0.061, "birefringence_at_589_nm": 0.069, "abbe_number": 17, "onset_of_direct_absorption_at_1_per_μm_eV": 3.24, "onset_above_band_gap_eV": 0.23, "onset_of_direct_absorption_at_10_per_μm_eV": 3.53, "direct_absorption_at_589_nm_per_μm": 0, "efficiency_of_an_ideal_solar_cell_0.5_μm_thick_by_direct_absorption_percent": 2.4}, "measured": ["Measured on VF3 (R-3c): refractive index 1.544 (at 589 nm, along c).", "Measured on VF3 (R-3c): refractive index 1.536 (at 589 nm, in the basal plane).", "Measured on VF3 (R-3c): refractive index 1.536 (at 589 nm, middle principal value)."], "ground_state": {"method": "r²SCAN+U", "program": "dft", "energy_above_hull_meV_per_atom": 41, "magnetic_order": "ferromagnetic"}, "notes_on_the_results": {"notes": ["Every transition is moved up by 1.82 eV, which makes the least direct gap 3.13 eV, as in HSE06. The band gap in HSE06 is 3.01 eV, and without phonons nothing is absorbed between the two.", "The transition across r²SCAN+U's least direct gap, at the zone-boundary point k = (0.5, 0, 0), is forbidden or nearly so: its Kane energy 2|p|²/m is under 0.01 eV. No transition at that point up to 3.0 eV higher has a mean Kane energy of 1 eV.", "Some polarisation reaches 1 per μm at 3.22 eV, and at 3.31 eV all of them do, a spread of 0.09 eV. The first polarisation lies at 9° from c and the last along a, 74° apart.", "Up to 10 eV, the mean ε₂, smoothed by 0.1 eV, has peaks of 1.6 at 3.7 eV, 0.29 at 5.5 eV and 1.1 at 7.4 eV.", "Sunlight (AM1.5G) offers 1.8 mA/cm² above the band gap of 3.01 eV, of which a film 500 nm thick on a mirror, with no reflection at its front, absorbs 1.0 by direct transitions. With only the radiative loss of a perfect absorber with that gap, a film's efficiency would be 2.4%. That is as uncertain as the absorption near the edge.", "The shift exceeds the gap that it corrects, so the strength of the absorption near the edge is uncertain. Where that absorption is strong, the index is uncertain too, even at long wavelengths. In a magnet one shift for all transitions is crude, and those within an ion's own shell, which colour many such crystals, are missing.", "The remaining notes are on the crystal's structure and ground state.", "The crystal's relaxation began in space group P4_2/mnm with 16 atoms in the primitive cell, and didn't keep that symmetry.", "The crystal lies 41 meV per atom above another structure of this formula, one from the Materials Project in space group R-3c."]}, "run_times": {"this_property": ["HSE06 single point with band energies (16 atoms, 36 k-points, bands at 4 k-points, spin-polarised): 42 s on 16 vCPUs (AMD EPYC).", "r²SCAN+U single point with independent-particle optics (16 atoms, 256 k-points, 137 bands, k·p interpolation between the k-points, spin-polarised): 75 s on 16 vCPUs (Intel Xeon).", "r²SCAN+U single point with independent-particle optics (16 atoms, 256 k-points, 1 k-point for the optics, 41 empty bands, spin-polarised): 74 s on 16 vCPUs (Intel Xeon).", "Together these used 51 vCPU-minutes."]}}